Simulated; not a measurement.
{"material": "amorphous Al₈₈Zr₁₂ oxide", "family": "amorphous high-κ oxides", "design": {"base": "Al", "second": "Zr", "second_percent": 12, "third": null, "third_percent": 0, "fourth": null, "fourth_percent": 0, "nitrogen": 0}, "nominal_atomic_percent": {"Al": 34.38, "O": 60.94, "Zr": 4.69}, "method": "One cell of this glass, which learned potentials quenched from the melt and DFT then relaxed. One cell's values scatter about the glass's. Springs kept the hot anions from pairing. So fast a quench leaves more disorder than a real glass has, and the composition may really crystallise or unmix. VASP then calculated the cells in r²SCAN+rVV10 at one k-point, without spin. A cell counts as relaxed if no force is over 0.15 eV/Å. A learned potential proposes how the ions follow a strain or a field, and directions in which it slides are pinned. That can leave one cell's modulus a fifth too high. The moduli are Voigt's averages, an upper bound. Neighbours are counted within 1.32 times the cation's usual distance to its three nearest anions, and their means are over the cations. The mean bond length averages each kind of bond's median. The formation energy is from the elements' crystals and molecules, whose runs had their own cutoff and k-meshes, with no correction. The electrons' responses are plain r²SCAN's. The spectrum is of independent electrons on a finer mesh, with the empty bands raised by HSE06's shift. Tauc's line is fitted where α is 30,000 to 200,000 per cm, and no gap is given where it ends well below the cells' lowest transitions. The index is at 633 nm, from ε∞ in a finite field, with that spectrum's dispersion.", "check_against_measurements": {"summary": "Against measurements on dense films and bulk glasses of oxides and oxynitrides, this method's mean error, and its root-mean-square error in a change, were: density 1% low and 5% (45 cases); Young's modulus 18% low and 21% (29 cases); index 1% high and 3% (34 cases); dielectric constant κ 3% low and 37% (76 cases); Tauc gap 13% low and 23% (31 cases, and 1 with no value). Over amorphous materials of all sorts, they were 1% high and 2% for 50 bond lengths, and 1% high and 13% for 53 coordination numbers. No formation energy or thermal conductivity was compared.", "properties": {"density": {"bar": "met", "least_change_taken_as_resolved": "12%"}, "Young's modulus": {"bar": "missed, with an error in a change of 21% (23% among films), against a bar of 11% and 64% for predicting no change", "least_change_taken_as_resolved": "26%"}, "refractive index": {"bar": "missed, with an error in a change of 4.1% among films, against a bar of 3.5% and 19% for predicting no change", "least_change_taken_as_resolved": "7%"}, "dielectric constant κ": {"bar": "missed, with an error in a change of 37% (45% among films), against a bar of 15% and 90% for predicting no change", "least_change_taken_as_resolved": "57%"}, "Tauc gap": {"bar": "missed, with an error in a change of 23%, against a bar of 9% and 39% for predicting no change", "least_change_taken_as_resolved": "26%"}, "mean bond length": {"bar": "missed, with an error in a change of 2.7% among films, against a bar of 2% and 22% for predicting no change", "least_change_taken_as_resolved": "4%"}, "mean coordination number": {"bar": "missed, with an error in a change of 13% (15% among films), against a bar of 10% and 69% for predicting no change", "least_change_taken_as_resolved": "17%"}}}, "atoms_in_the_cell": {"Al": 34, "O": 61, "Zr": 5}, "density_g_per_cm3": 3.425, "youngs_modulus_gpa": 140.706, "mean_coordination": 4.667, "mean_bond_length_angstrom": 1.86, "formation_energy_ev_per_atom": -3.292, "bulk_modulus_gpa": 99.284, "shear_modulus_gpa": 55.668, "failures": [], "structure_from_the_learned_potential": {"cubic_cell_side_angstrom": 10.435, "positions_angstrom": {"Al": [[5.024, 9.96, 7.756], [8.257, 2.636, 5.612], [3.815, 3.276, 9.312], [1.178, 1.164, 0.97], [5.649, 1.1, 0.204], [5.895, 2.372, 3.21], [8.729, 7.319, 6.274], [1.574, 8.989, 3.928], [2.943, 0.346, 9.117], [2.838, 6.089, 4.074], [5.31, 2.57, 6.521], [0.516, 6.747, 2.499], [9.203, 8.657, 0.724], [3.511, 3.333, 1.692], [9.51, 4.605, 7.761], [9.707, 5.324, 4.779], [3.313, 6.177, 0.621], [7.968, 7.008, 2.908], [6.813, 5.352, 5.356], [7.925, 5.957, 10.09], [6.838, 10.037, 2.323], [4.016, 5.201, 6.791], [4.491, 8.868, 4.551], [3.085, 7.738, 8.35], [3.228, 1.295, 4.387], [7.08, 3.044, 8.873], [0.095, 7.225, 8.795], [1.85, 8.531, 0.632], [6.027, 7.159, 7.866], [7.605, 4.071, 1.489], [0.674, 2.027, 8.756], [9.618, 0.397, 3.665], [5.237, 5.639, 2.786], [8.634, 1.484, 0.673]], "O": [[6.644, 1.422, 1.947], [0.721, 0.651, 7.696], [9.374, 2.029, 4.327], [3.004, 9.911, 4.501], [8.488, 1.017, 6.41], [1.834, 2.685, 1.672], [9.821, 8.197, 7.507], [5.416, 3.127, 8.308], [2.406, 2.049, 9.137], [8.514, 10.213, 1.096], [9.543, 7.72, 2.18], [6.938, 8.237, 2.168], [5.273, 9.016, 6.129], [7.28, 1.6, 9.882], [1.768, 6.69, 1.277], [3.377, 7.794, 10.137], [4.913, 6.551, 1.33], [3.343, 4.518, 0.137], [2.797, 5.112, 5.52], [0.197, 9.793, 4.754], [4.509, 2.457, 0.451], [3.689, 2.119, 5.918], [6.519, 6.181, 3.844], [2.092, 10.31, 0.133], [9.737, 5.81, 6.525], [8.909, 2.932, 1.762], [8.081, 8.961, 6.089], [8.871, 6.889, 4.502], [6.082, 3.991, 2.456], [5.837, 0.894, 6.937], [5.567, 10.021, 3.756], [4.14, 2.175, 3.138], [3.161, 4.072, 7.777], [6.302, 6.276, 9.352], [4.122, 7.246, 4.038], [3.529, 4.922, 2.84], [5.89, 8.71, 8.662], [7.899, 5.791, 1.523], [1.664, 6.824, 8.274], [3.204, 9.462, 7.919], [10.271, 1.634, 10.234], [8.032, 7.782, 10.213], [4.326, 6.764, 7.481], [10.359, 5.147, 3.003], [1.68, 2.08, 4.455], [6.523, 2.211, 4.932], [8.185, 4.313, 4.952], [4.663, 0.584, 9.19], [0.416, 4.019, 5.067], [7.133, 6.533, 6.658], [5.43, 4.433, 6.005], [0.408, 3.435, 7.765], [9.456, 5.778, 9.119], [8.133, 3.456, 7.46], [0.253, 8.357, 10.187], [1.41, 7.159, 4.046], [8.025, 10.225, 3.688], [5.63, 9.889, 0.876], [0.158, 0.965, 2.365], [1.53, 9.068, 2.243], [7.57, 4.152, 10.137]], "Zr": [[9.872, 10.039, 6.653], [6.832, 10.328, 5.427], [0.272, 3.043, 3.145], [5.99, 8.008, 0.286], [1.902, 3.34, 6.192]]}}, "structure_relaxed_by_dft": {"cubic_cell_side_angstrom": 10.444, "positions_angstrom": {"Al": [[5.04, 9.974, 7.765], [8.266, 2.639, 5.599], [3.821, 3.286, 9.32], [1.183, 1.159, 0.98], [5.659, 1.106, 0.203], [5.897, 2.373, 3.208], [8.731, 7.329, 6.276], [1.566, 9.005, 3.938], [2.953, 0.345, 9.133], [2.838, 6.093, 4.077], [5.315, 2.573, 6.531], [0.517, 6.762, 2.513], [9.22, 8.663, 0.732], [3.517, 3.334, 1.692], [9.525, 4.606, 7.764], [9.715, 5.327, 4.785], [3.314, 6.183, 0.623], [7.973, 7.008, 2.912], [6.813, 5.355, 5.363], [7.939, 5.961, 10.099], [6.843, 10.046, 2.326], [4.011, 5.206, 6.795], [4.491, 8.88, 4.549], [3.091, 7.748, 8.355], [3.233, 1.295, 4.391], [7.089, 3.051, 8.877], [0.094, 7.231, 8.798], [1.852, 8.538, 0.638], [6.035, 7.157, 7.882], [7.609, 4.071, 1.484], [0.682, 2.027, 8.771], [9.625, 0.398, 3.669], [5.24, 5.641, 2.787], [8.649, 1.482, 0.675]], "O": [[6.649, 1.42, 1.946], [0.722, 0.649, 7.713], [9.38, 2.032, 4.317], [3.003, 9.92, 4.498], [8.493, 1.021, 6.397], [1.838, 2.686, 1.673], [9.804, 8.2, 7.524], [5.421, 3.131, 8.319], [2.415, 2.049, 9.155], [8.527, 10.219, 1.094], [9.547, 7.72, 2.182], [6.948, 8.244, 2.175], [5.271, 9.047, 6.126], [7.294, 1.605, 9.886], [1.779, 6.7, 1.297], [3.365, 7.798, 10.146], [4.914, 6.556, 1.331], [3.347, 4.525, 0.136], [2.796, 5.113, 5.519], [0.191, 9.807, 4.762], [4.519, 2.463, 0.45], [3.698, 2.117, 5.921], [6.519, 6.182, 3.847], [2.098, 10.314, 0.142], [9.741, 5.817, 6.53], [8.916, 2.937, 1.752], [8.085, 8.972, 6.083], [8.871, 6.891, 4.504], [6.085, 3.995, 2.455], [5.854, 0.904, 6.951], [5.569, 10.028, 3.748], [4.141, 2.178, 3.138], [3.163, 4.071, 7.781], [6.31, 6.283, 9.373], [4.121, 7.254, 4.048], [3.536, 4.923, 2.845], [5.905, 8.716, 8.665], [7.905, 5.793, 1.523], [1.662, 6.845, 8.251], [3.218, 9.47, 7.933], [10.288, 1.631, 10.252], [8.05, 7.785, 10.229], [4.333, 6.766, 7.493], [10.383, 5.157, 3.015], [1.684, 2.083, 4.461], [6.526, 2.216, 4.926], [8.187, 4.32, 4.953], [4.673, 0.581, 9.202], [0.399, 4.007, 5.083], [7.136, 6.536, 6.666], [5.431, 4.436, 6.013], [0.41, 3.435, 7.778], [9.469, 5.781, 9.124], [8.141, 3.461, 7.462], [0.257, 8.353, 10.201], [1.41, 7.174, 4.06], [8.031, 10.241, 3.689], [5.648, 9.9, 0.869], [0.158, 0.968, 2.371], [1.513, 9.075, 2.25], [7.577, 4.159, 10.141]], "Zr": [[9.87, 10.049, 6.67], [6.834, 10.341, 5.426], [0.276, 3.05, 3.145], [6.009, 8.014, 0.295], [1.902, 3.337, 6.192]]}}, "run_times": ["melt and quench on the learned potential PET-MAD-S 1.6 (with VASP's single points, to correct its pressure), 6 runs (97 to 100 atoms): 5,887 to 7,781 s each on 4 vCPUs (AMD EPYC).", "r²SCAN+rVV10 relaxation in VASP, 6 runs (97 to 100 atoms): 169 to 332 s each on 16 vCPUs (AMD EPYC, Intel Xeon).", "r²SCAN response to a field in VASP, 4 runs (97 to 100 atoms): 637 to 1,024 s each on 16 vCPUs (AMD EPYC, Intel Xeon).", "r²SCAN+rVV10 force constants in VASP, 4 runs (97 to 100 atoms): 427 to 830 s each on 16 vCPUs (AMD EPYC).", "r²SCAN+rVV10 elastic constants in VASP, 6 runs (97 to 100 atoms): 725 to 1,047 s each on 16 vCPUs (AMD EPYC, Intel Xeon).", "HSE06 levels in VASP, 4 runs (97 to 100 atoms): 125 to 184 s each on 16 vCPUs (AMD EPYC, Intel Xeon).", "r²SCAN optical spectrum in VASP, 4 runs (97 to 100 atoms): 295 to 479 s each on 16 vCPUs (AMD EPYC, Intel Xeon)."]}